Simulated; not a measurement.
{"formula": "C13H18N2O7", "space_group": "P1", "property": "orbital make-up of the electronic states", "method": {"name": "r²SCAN+rVV10, with Löwdin's projections of the states", "program": "our DFT code", "known_error": "In our tests on 61 crystals, our DFT code and VASP agreed within 0.05 eV on a centre and 1 point on a share nine times in ten, but another choice of orbitals often changes a share by 10 to 60% of itself, and typically moves a centre by 0.1 eV, or by 0.3 for an early metal's d and 0.7 for a metal's p."}, "notes": ["Our DFT code projects the states on free atoms' orbitals, made orthogonal by Löwdin's method, and our own script averages over energy, so counts and shares are approximate.", "A shell's centre is the mean energy of the middle 80% of its filled states, over all its element's atoms, and its marks are the means around their 10% and 90% points. Its count includes its share of the bonds, so a formally empty shell has one too.", "Energies are from the valence-band top, and states are counted down to −12 eV. A shell may have gaps between its marks, so its centre is a mean and needn't be a level. Weight in a distant band can pull a mark far out, and the centre too.", "The shares of the highest filled and the lowest empty state are means over any states that are degenerate with them. Those within 0.3 eV can differ, since a flatter band nearby can outweigh that state.", "The rest of the states lies in shells that aren't named, such as most elements' outer s, or in no orbital, as between the atoms.", "The remaining notes are on the crystal's structure and ground state.", "In a crystal of molecules, the gap in r²SCAN+rVV10 was typically 35 to 45% narrower than by G₀W₀ in our tests."], "caution": "Some of these results are doubtful; see the notes after them.", "structure": {"cell": {"a": 5.86, "b": 6.628, "c": 9.356, "alpha": 77.68, "beta": 81.61, "gamma": 76.28}, "sites": [["C", "1a", 0, 0, 0], ["C", "1a", 0.0121, 0.7643, 0.0312], ["C", "1a", 0.0458, 0.1628, 0.1973], ["C", "1a", 0.1851, 0.0666, 0.0701], ["C", "1a", 0.2592, 0.2488, 0.5036], ["C", "1a", 0.3569, 0.8487, 0.5524], ["C", "1a", 0.4007, 0.054, 0.4651], ["C", "1a", 0.4441, 0.1683, 0.8635], ["C", "1a", 0.4951, 0.4427, 0.3048], ["C", "1a", 0.5394, 0.3495, 0.7715], ["C", "1a", 0.5677, 0.0645, 0.3492], ["C", "1a", 0.8007, 0.2462, 0.1458], ["C", "1a", 0.9702, 0.7878, 0.6463], ["H", "1a", 0.018, 0.057, 0.8809], ["H", "1a", 0.0396, 0.039, 0.2947], ["H", "1a", 0.0413, 0.6616, 0.7348], ["H", "1a", 0.1177, 0.2882, 0.2205], ["H", "1a", 0.1814, 0.6866, 0.9803], ["H", "1a", 0.2294, 0.5738, 0.4445], ["H", "1a", 0.3306, 0.9352, 0.1023], ["H", "1a", 0.35, 0.849, 0.6698], ["H", "1a", 0.4085, 0.4375, 0.6965], ["H", "1a", 0.5017, 0.7212, 0.5232], ["H", "1a", 0.5631, 0.4566, 0.8393], ["H", "1a", 0.6762, 0.9249, 0.3122], ["H", "1a", 0.7047, 0.2938, 0.7081], ["H", "1a", 0.7774, 0.4074, 0.0828], ["H", "1a", 0.8219, 0.746, 0.6105], ["H", "1a", 0.8364, 0.6537, 0.2107], ["H", "1a", 0.8692, 0.7348, 0.9803], ["H", "1a", 0.9112, 0.9373, 0.6851], ["O", "1a", 0.0982, 0.2632, 0.6034], ["O", "1a", 0.1412, 0.8067, 0.5213], ["O", "1a", 0.2797, 0.2328, 0.9699], ["O", "1a", 0.4992, 0.9868, 0.8448], ["O", "1a", 0.5455, 0.6123, 0.2428], ["O", "1a", 0.7719, 0.1042, 0.0605], ["O", "1a", 0.9944, 0.6821, 0.1846], ["N", "1a", 0.321, 0.4306, 0.4181], ["N", "1a", 0.6115, 0.2511, 0.2674]], "relaxed_in": "r²SCAN+rVV10", "starting_structure": "a measured one from the Crystallography Open Database"}, "values": {"filled_shells": {"C 2p": {"electrons_per_atom": 2.6, "centre_eV": -5.21, "lower_mark_eV": -9.3, "upper_mark_eV": -1.9}, "H 1s": {"electrons_per_atom": 0.7, "centre_eV": -5.25, "lower_mark_eV": -10.1, "upper_mark_eV": -1.8}, "O 2p": {"electrons_per_atom": 4.6, "centre_eV": -3.24, "lower_mark_eV": -7.5, "upper_mark_eV": -0.5}, "N 2p": {"electrons_per_atom": 3.6, "centre_eV": -6.01, "lower_mark_eV": -11.5, "upper_mark_eV": -0.9}}, "shares_within_0.3_eV_of_the_valence_band_top_percent": {"O 2p": 52, "C 2p": 29, "N 2p": 10, "H 1s": 7, "the rest": 2}, "shares_within_0.3_eV_of_the_conduction_band_bottom_percent": {"C 2p": 68, "N 2p": 14, "O 2p": 12, "H 1s": 1, "the rest": 5}, "shares_of_the_highest_filled_state_percent": {"C 2p": 38, "O 2p": 38, "N 2p": 17, "H 1s": 5, "the rest": 2}, "shares_of_the_lowest_empty_state_percent": {"C 2p": 68, "N 2p": 14, "O 2p": 12, "H 1s": 1, "the rest": 5}}, "ground_state": {"method": "r²SCAN+rVV10", "program": "our DFT code", "energy_above_hull_meV_per_atom": 207, "magnetic_order": "none"}, "notes_on_the_results": {"notes": ["What a shell has below the lowest energy that is counted, as in the 2s bands of N, O and F, is left out, so its count can be short. That limit may run through a band here, so the marks and centres of H 1s and N 2p may depend on it."]}, "run_times": {"this_property": ["Our DFT code, r²SCAN+rVV10 single point with density of states (40 atoms, 60 k-points, 540-point k-mesh for the density of states): 5.4 min on 16 vCPUs (Intel Xeon)."]}}